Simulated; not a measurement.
{"material": "amorphous SiO₂/largely crystalline HfO₂ with an oxide layer of 75% Be and 25% Ca", "family": "dipole layers between amorphous silica and largely crystalline hafnia", "design": {"dopant": "Be", "codopant": "Ca", "share": 25}, "added_cations_1e14_per_cm2": {"Be": 5.44, "Ca": 1.81}, "method": "Learned potentials made this structure. NEP89 quenched the two films, and PET-MAD relaxed them, and then, with every mass set to 25 u, melted the middle of the stack at 5000 K, held it at 3200 K for 4.5 ps, cooled it to 1400 K in 9 ps and then to 100 K, and relaxed it. r²SCAN at 500 eV (PAW, Γ point, dipole correction) then relaxed it for up to 12 steps, towards 0.12 eV/Å. Atoms tagged 0 stayed where the potentials put them, and those tagged 2 moved as one body. The undoped stacks' and crystalline oxides' values were calculated beforehand in the DFT code, with the same PAW files. A threshold shift is the vacuum step of a blank, which is the same stack with a layer of HfO₂, less this stack's.", "check_against_measurements": "This method missed its check: for six elements, differences between mean shifts were 0.32 V off, where 0.25 was allowed and predicting no change gives 0.44. That supports a large change's direction, and not its size. The other quantities are unchecked. No measured shift was compared for Be. No measured shift was compared for Ca.", "limits": "There is no silicon channel, gate metal or fixed charge, and the layer was put at the interface by hand. The potentials have no explicit long-range electrostatics. PET-MAD's energies favour large dipoles more than r²SCAN's do, so it probably exaggerates differences between layers. The slab's free faces can set its gap. The melt's height is fixed by an assumed volume for each oxide, which the added thickness mostly repeats.", "note": "This is one small glass. Its step scatters from glass to glass by 0.6 to 1.2 V, depending on the layer, so only the mean of many is a prediction. A state's shares are as the DFT code divides it among the atoms, and another division would give other shares.", "zero_of_the_shifts": "The blank only adds HfO₂ to HfO₂, which should shift nothing, yet its vacuum step lies 0.26 ± 0.05 V from that of the stack with no layer, for an unknown cause. So the zero of these shifts is unsure by about that much, and those from the blank were mostly more negative than the measured ones. This layer's mean shift is negative from the blank and positive from the stack with no layer, so the calculation doesn't show which way it moves a threshold.", "threshold_shift_of_all_cells_V": {"mean": -0.222, "standard_error": 0.069, "cells": 128, "mean_from_the_stack_with_no_layer": 0.042}, "r2SCAN": {"vacuum_step_hafnia_less_silica_eV": -2.245, "slab_gap_eV": 3.941, "highest_filled_state_shares": {"Si": 0.03, "O": 0.95, "Hf": 0.0, "Ca": 0.0, "Be": 0.01}, "lowest_empty_state_shares": {"Si": 0.0, "O": 0.4, "Hf": 0.6, "Ca": 0.0, "Be": 0.0}, "threshold_shift_V": 0.551, "largest_force_left_eV_per_angstrom": 1.226, "dopants": {"Be": {"effective_coordination_number": 3.14, "oxygen_bond_angstrom": 1.585, "share_of_its_oxygens_on_Si": 0.44, "share_of_its_oxygens_on_Hf": 0.67}, "Ca": {"effective_coordination_number": 6.78, "oxygen_bond_angstrom": 2.401, "share_of_its_oxygens_on_Si": 0.23, "share_of_its_oxygens_on_Hf": 0.85}}, "Si_O_Si_bridges": 42, "oxygens_on_one_Si": 12, "O_O_bonds": 0}, "structure_from_the_learned_potentials": {"cell_angstrom": [10.5, 10.5, 28.0], "elements": "Si O O O O O Si O O O O O Si Si O Si O O O Si O O O Si O Si Si Si O O Si Si O Si Si Si O O O Si Si O Si O O Si O O O O O Si O Si O O O O Si O Si O Si O O O O O O O O O O O O O O O Hf Hf O O O O O Hf Hf Hf Hf O O O O O O O Hf O Hf Hf O Hf O Hf Hf O O O O O Hf O O O O O O Hf O O O Hf O O Hf Hf O Hf O O Hf O Hf Hf O Hf O O O O O O Hf Hf O Ca Be Ca Be O Be Be O O O O Be O Be O", "tags": "1101111100111111100001001000011101100010000010000010101010100010111001111112221212212121112122112122222122211121121221121211111222122122111222111111111111111111", "positions_angstrom": [[8.246, 1.911, 11.194], [1.895, 8.575, 14.725], [5.498, 1.942, 7.888], [7.568, 8.87, 11.616], [7.216, 0.839, 10.533], [3.663, 7.083, 10.263], [2.356, 6.456, 9.56], [1.36, 2.774, 11.67], [8.62, 5.064, 6.789], [3.021, 6.167, 8.095], [3.11, 0.99, 12.48], [6.27, 4.461, 13.614], [6.597, 9.83, 10.767], [4.89, 3.924, 12.907], [3.024, 7.183, 12.66], [7.691, 5.228, 13.705], [5.642, 7.233, 12.053], [2.45, 4.68, 5.886], [6.457, 4.384, 8.117], [3.416, 8.642, 6.35], [3.221, 0.674, 7.528], [8.181, 5.727, 9.445], [1.993, 8.897, 7.145], [6.089, 3.212, 7.066], [8.332, 1.616, 12.748], [8.752, 9.887, 7.411], [2.376, 6.126, 6.58], [6.188, 8.374, 7.9], [5.011, 3.895, 6.063], [3.872, 1.591, 10.005], [3.119, 7.627, 14.197], [4.397, 1.218, 11.513], [9.232, 0.253, 6.111], [8.47, 4.932, 10.844], [1.028, 4.387, 11.661], [0.744, 7.982, 7.672], [3.233, 3.182, 7.881], [9.786, 8.64, 7.583], [1.106, 7.471, 9.207], [7.53, 5.58, 7.904], [8.826, 3.444, 6.69], [0.48, 1.343, 7.728], [0.002, 1.269, 6.169], [3.533, 9.895, 5.319], [1.882, 5.21, 10.527], [3.462, 3.5, 6.282], [7.404, 2.807, 6.218], [4.726, 8.61, 7.283], [8.807, 0.345, 8.73], [3.287, 2.171, 5.375], [8.92, 4.2, 13.924], [3.953, 1.818, 8.43], [0.617, 0.231, 12.797], [2.821, 0.724, 5.922], [1.188, 4.72, 13.274], [9.991, 2.781, 5.762], [5.181, 2.494, 12.164], [9.069, 2.975, 8.232], [4.235, 6.642, 11.709], [6.768, 6.92, 7.482], [9.789, 1.638, 8.789], [0.836, 6.633, 6.742], [1.594, 1.508, 12.683], [7.237, 9.408, 7.237], [5.182, 10.31, 11.479], [9.722, 1.847, 10.402], [7.751, 3.487, 10.946], [3.229, 7.18, 5.668], [1.272, 0.677, 5.408], [10.022, 4.732, 11.186], [3.701, 3.748, 14.001], [6.186, 8.904, 9.445], [1.599, 4.255, 15.779], [9.077, 5.401, 18.948], [8.995, 2.118, 18.996], [10.137, 5.477, 22.632], [2.08, 5.483, 22.671], [7.648, 3.735, 20.863], [10.496, 3.447, 14.852], [0.932, 0.228, 22.252], [6.629, 6.352, 18.103], [10.174, 3.727, 20.674], [2.081, 8.977, 22.671], [4.244, 7.547, 16.869], [4.882, 5.489, 22.613], [10.327, 0.267, 18.438], [3.512, 8.982, 21.136], [10.491, 3.595, 18.619], [2.647, 5.574, 17.034], [3.787, 9.05, 19.062], [4.883, 1.988, 22.614], [0.88, 9.044, 18.732], [10.174, 7.229, 20.675], [4.923, 7.234, 20.654], [9.881, 8.512, 14.931], [4.507, 8.444, 14.384], [8.765, 5.485, 21.159], [9.2, 7.085, 16.907], [8.764, 1.985, 21.158], [0.932, 7.23, 22.253], [7.65, 7.237, 20.863], [6.173, 0.237, 22.246], [4.882, 8.986, 22.61], [0.041, 10.434, 14.709], [0.934, 3.729, 22.253], [2.394, 0.229, 20.853], [4.922, 3.732, 20.658], [6.222, 9.196, 18.142], [0.832, 0.085, 16.495], [3.961, 5.585, 18.882], [6.174, 3.736, 22.246], [9.439, 3.707, 16.735], [1.251, 7.221, 16.798], [7.322, 5.487, 22.676], [3.851, 2.005, 19.009], [2.396, 3.732, 20.856], [10.137, 8.985, 22.631], [5.468, 8.962, 15.977], [6.786, 3.864, 17.314], [2.084, 1.978, 22.671], [8.601, 0.173, 17.326], [6.174, 7.237, 22.243], [6.266, 1.701, 18.241], [2.988, 6.168, 14.974], [5.122, 7.381, 18.658], [8.045, 5.453, 17.158], [1.0, 1.951, 18.404], [3.514, 1.982, 21.139], [7.325, 1.988, 22.681], [7.646, 0.238, 20.864], [5.099, 3.587, 18.471], [7.322, 8.988, 22.677], [3.512, 5.484, 21.139], [4.916, 0.295, 18.59], [2.394, 7.232, 20.852], [8.764, 8.988, 21.157], [8.858, 8.803, 18.958], [1.176, 5.286, 18.422], [4.326, 0.048, 16.61], [4.921, 0.235, 20.658], [10.142, 1.979, 22.627], [10.172, 0.225, 20.672], [10.402, 7.296, 18.505], [7.84, 2.039, 16.959], [9.415, 1.62, 15.068], [3.337, 2.199, 15.618], [0.715, 7.854, 15.46], [2.435, 9.16, 17.154], [2.479, 4.775, 14.293], [3.908, 3.901, 16.964], [7.998, 1.697, 14.199], [8.58, 7.779, 15.572], [7.793, 6.247, 14.98], [7.922, 5.946, 12.148], [6.909, 1.69, 15.276], [1.408, 2.011, 14.273], [7.081, 7.476, 11.888], [7.41, 8.728, 16.013], [7.849, 9.29, 17.728], [4.361, 5.01, 11.829]]}, "structure_after_r2SCAN": {"cell_angstrom": [10.5, 10.5, 28.0], "elements": "Si O O O O O Si O O O O O Si Si O Si O O O Si O O O Si O Si Si Si O O Si Si O Si Si Si O O O Si Si O Si O O Si O O O O O Si O Si O O O O Si O Si O Si O O O O O O O O O O O O O O O Hf Hf O O O O O Hf Hf Hf Hf O O O O O O O Hf O Hf Hf O Hf O Hf Hf O O O O O Hf O O O O O O Hf O O O Hf O O Hf Hf O Hf O O Hf O Hf Hf O Hf O O O O O O Hf Hf O Ca Be Ca Be O Be Be O O O O Be O Be O", "tags": "1101111100111111100001001000011101100010000010000010101010100010111001111112221212212121112122112122222122211121121221121211111222122122111222111111111111111111", "positions_angstrom": [[8.248, 1.999, 11.124], [2.175, 8.93, 14.478], [5.498, 1.942, 7.888], [7.654, 9.098, 11.562], [7.17, 1.015, 10.413], [3.785, 7.226, 10.126], [2.434, 6.602, 9.523], [1.452, 2.995, 11.554], [8.62, 5.064, 6.789], [3.021, 6.167, 8.095], [3.136, 1.164, 12.472], [6.337, 4.58, 13.516], [6.623, 9.978, 10.698], [4.915, 4.085, 12.845], [3.223, 7.488, 12.5], [7.706, 5.441, 13.531], [5.788, 7.373, 11.899], [2.45, 4.68, 5.886], [6.457, 4.384, 8.117], [3.416, 8.642, 6.35], [3.221, 0.674, 7.528], [8.225, 5.792, 9.383], [1.993, 8.897, 7.145], [6.089, 3.212, 7.066], [8.298, 1.611, 12.668], [8.752, 9.887, 7.411], [2.376, 6.126, 6.58], [6.188, 8.374, 7.9], [5.011, 3.895, 6.063], [3.868, 1.631, 10.005], [3.418, 8.007, 14.005], [4.431, 1.342, 11.503], [9.232, 0.253, 6.111], [8.547, 5.041, 10.78], [1.107, 4.594, 11.56], [0.744, 7.982, 7.672], [3.233, 3.182, 7.881], [9.786, 8.64, 7.583], [1.14, 7.553, 9.21], [7.53, 5.58, 7.904], [8.826, 3.444, 6.69], [0.48, 1.343, 7.728], [0.002, 1.269, 6.169], [3.533, 9.895, 5.319], [2.011, 5.371, 10.489], [3.462, 3.5, 6.282], [7.404, 2.807, 6.218], [4.726, 8.61, 7.283], [8.807, 0.345, 8.73], [3.287, 2.171, 5.375], [9.005, 4.493, 13.658], [3.953, 1.818, 8.43], [0.609, 0.514, 12.632], [2.821, 0.724, 5.922], [1.282, 5.009, 13.149], [9.991, 2.781, 5.762], [5.204, 2.646, 12.108], [9.069, 2.975, 8.232], [4.371, 6.813, 11.573], [6.768, 6.92, 7.482], [9.789, 1.638, 8.789], [0.836, 6.633, 6.742], [1.642, 1.743, 12.57], [7.237, 9.408, 7.237], [5.237, 10.443, 11.485], [9.745, 1.883, 10.396], [7.833, 3.6, 10.944], [3.229, 7.18, 5.668], [1.272, 0.677, 5.408], [10.112, 4.886, 11.052], [3.73, 3.925, 13.94], [6.2, 8.975, 9.435], [1.696, 4.623, 15.634], [9.168, 5.837, 18.632], [9.145, 2.566, 18.582], [10.292, 5.967, 22.256], [2.235, 5.973, 22.295], [7.803, 4.224, 20.487], [10.548, 3.852, 14.639], [1.087, 0.717, 21.876], [6.559, 6.32, 17.971], [10.329, 4.216, 20.298], [2.236, 9.466, 22.295], [4.541, 8.121, 16.523], [5.036, 5.979, 22.237], [10.58, 0.694, 18.093], [3.667, 9.471, 20.76], [10.651, 4.111, 18.262], [2.795, 6.051, 16.809], [4.013, 9.503, 18.708], [5.038, 2.478, 22.238], [1.081, 9.479, 18.403], [10.329, 7.718, 20.299], [5.078, 7.723, 20.278], [10.086, 8.888, 14.7], [4.774, 8.914, 14.106], [8.92, 5.974, 20.783], [9.319, 7.388, 16.602], [8.919, 2.474, 20.782], [1.087, 7.719, 21.877], [7.805, 7.726, 20.487], [6.328, 0.727, 21.87], [5.037, 9.476, 22.234], [-0.01, 10.842, 14.534], [1.088, 4.218, 21.877], [2.549, 0.719, 20.477], [5.077, 4.222, 20.282], [6.45, 9.752, 17.778], [1.029, 0.505, 16.181], [3.992, 6.233, 18.537], [6.329, 4.225, 21.87], [9.541, 4.218, 16.467], [1.404, 7.642, 16.499], [7.477, 5.976, 22.3], [3.985, 2.491, 18.629], [2.551, 4.222, 20.48], [10.292, 9.475, 22.254], [5.805, 9.752, 15.527], [6.919, 4.169, 16.648], [2.238, 2.468, 22.295], [8.879, 0.537, 16.963], [6.329, 7.726, 21.867], [6.466, 2.233, 18.058], [3.22, 6.518, 14.78], [5.362, 7.876, 18.242], [8.115, 5.841, 16.838], [1.164, 2.467, 17.869], [3.668, 2.471, 20.763], [7.479, 2.478, 22.305], [7.801, 0.728, 20.488], [5.387, 4.149, 18.082], [7.476, 9.478, 22.301], [3.667, 5.974, 20.762], [5.067, 0.81, 18.242], [2.548, 7.721, 20.475], [8.919, 9.477, 20.781], [9.026, 9.226, 18.603], [1.276, 5.8, 18.2], [4.378, 0.579, 16.334], [5.076, 0.724, 20.281], [10.296, 2.468, 22.251], [10.327, 0.715, 20.296], [10.568, 7.723, 18.174], [8.01, 2.391, 16.756], [9.315, 2.063, 14.898], [2.884, 2.573, 15.948], [0.956, 8.271, 15.142], [2.685, 9.559, 16.804], [2.621, 5.081, 14.169], [4.064, 4.404, 16.723], [7.92, 1.703, 14.1], [8.802, 8.174, 15.327], [7.814, 6.496, 14.76], [7.974, 6.123, 11.988], [6.928, 1.328, 15.214], [1.325, 2.319, 14.111], [7.217, 7.668, 11.747], [7.622, 9.061, 15.731], [8.058, 9.717, 17.38], [4.441, 5.184, 11.754]]}, "run_times": ["melt and quench of 2 cells with the learned potential PET-MAD, 64 runs (160 atoms): 3,147 to 11,234 s each on 4 vCPUs (AMD EPYC, Intel Xeon).", "r²SCAN relaxation, 128 runs (160 atoms): 100 to 1,109 s each on 16 vCPUs (AMD EPYC, Intel Xeon).", "HSE06 single point, 4 runs (160 atoms): 388 to 697 s each on 16 vCPUs (AMD EPYC, Intel Xeon)."]}